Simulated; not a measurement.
{"material": "I4/mmm TiAl₃(112) on P-42₁c Pd₄Se(001)", "family": "joints between two conductors", "design": {"substrate": "Pd4Se", "film": "TiAl3", "fit": 1}, "method": "One abrupt interface between two stoichiometric slabs in vacuum, at 0 K, with the film strained to the substrate. Each crystal was relaxed beforehand in r²SCAN+rVV10 in VASP. The learned potential PET-MAD ranked its faces and endings, and with D3 chose the arrangement, and but for a ferromagnet set the film's thinning and inner displacements and each slab's far face, which DFT holds as they are. r²SCAN+rVV10 in our DFT code (PAW, 480 eV, dipole correction) relaxed up to 6 Å on each side of the interface, and the same atoms of each slab alone, for up to three pairs of endings. The values are those of the pair with the highest work of separation less what its two cuts cost in the potential.", "check_against_measurements": {"summary": "The works were compared with published values for 30 pairs. The 6 pairs of solid elements, whose values rest on estimated surface energies, were 0.27 J/m² off (root mean square), but the 24 of a metal on a carbide, nitride or boride, mostly measured as liquid drops and then raised by 28% (the median by which the solid metals' calculated surface energies exceed their liquids' measured surface tensions), were 1.3 J/m² too high on average, and their differences hardly beat predicting none (1.15 against 1.26 J/m²). The work functions of 41 faces, nearly all of elements, were 0.31 eV off, and 0.11 eV too low on average. Works between other compounds, and the distance, are unchecked. About a fifth of the library was added after this comparison: most of its magnets, ordered alloys and semimetals, every crystal of over 24 atoms, and those with Pr, Nd or a noble gas.", "properties": {"work of separation": {"bar": "missed, with an error in a change of 1.18 J/m², against a bar of 0.45 and 1.44 for predicting no change", "least_change_taken_as_resolved": "1.45 J/m²"}, "contact potential": {"bar": "missed, with an error in a change of 0.41 eV, against a bar of 0.30 and 0.82 for predicting no change", "least_change_taken_as_resolved": "0.45 eV"}}}, "known_limit": "Where a line on other endings gives only their values, their warnings weren't printed. Such an ending may have a field, charge in its bands, next to no gap or rearranged atoms, as about half of those in a test of junctions did.", "warnings": ["Nothing tests whether the two crystals would react, or whether this interface could be grown. Other faces, endings or oxygen contents can give very different values."], "substrate": {"formula": "Pd4Se", "space_group": "P-42_1c", "lattice_lengths_A": [5.255, 5.255, 5.677], "face": "(001)", "cells_in_the_ending": 1, "outer_planes_before_relaxing": "Pd₂, Pd₂ at 1.1 Å, Se at 2.0 Å, Pd₂ at 2.8 Å", "bare_work_function_eV": 4.77}, "film": {"formula": "TiAl3", "space_group": "I4/mmm", "lattice_lengths_A": [3.816, 3.816, 8.548], "face": "(112)", "cells_in_the_ending": 1, "outer_planes_before_relaxing": "TiAl₃, TiAl₃ at 2.3 Å", "bare_work_function_eV": 4.17}, "fit": "1 cell of TiAl₃(112) on 1 of Pd₄Se(001), with [11-1] along [100], in 27.6 Å² and 49 atoms; the film is strained by +4.0% and −2.6% in the plane and −0.3% along its normal", "values": {"work_of_separation_J_per_m2": 4.39, "shortest_distance_across_A": 2.4, "contact_potential_eV": -0.6}, "standard_errors": {}, "definitions": {"work_of_separation_J_per_m2": "The energy to part the interface into two relaxed slabs, with the film still strained.", "shortest_distance_across_A": "The shortest distance between an atom of the substrate and one of the film.", "contact_potential_eV": "The film's work function less the substrate's, on the bare faces that join."}, "search": ["the learned potential PET-MAD, with D3's dispersion, relaxed 48 placings of 3 pairs of endings, and has a work of separation of 4.46 J/m² for this one", "Pd₄Se ends, before relaxing and in one cell of its face, in Pd₂, Pd₂ at 1.1 Å, Se at 2.0 Å, Pd₂ at 2.8 Å", "TiAl₃ ends, before relaxing and in one cell of its face, in TiAl₃, TiAl₃ at 2.3 Å"], "other_endings": ["in the same DFT with Pd₄Se ending in Pd₂, Se at 0.9 Å, Pd₂ at 1.8 Å, Pd₂ at 2.8 Å, which ranks 0.72 J/m² behind: contact potential −0.77 eV and work of separation 3.78 J/m²", "in the same DFT with Pd₄Se ending in Se, Pd₂ at 0.9 Å, Pd₂ at 2.0 Å, Se at 2.8 Å, which ranks 1.44 J/m² behind: contact potential −0.99 eV and work of separation 2.95 J/m²"], "bonding": "shortest distance across 2.40 Å (Al–Pd, the film's atom first); contacts within 1.17 times their covalent radii and 0.7 Å of both atoms' shortest: Al–Pd 32.6 per nm² at 2.40–2.93 Å, Ti–Pd 14.5 per nm² at 2.60–3.07 Å", "structure": {"cell_A": [[5.255, 0.0, 0.0], [0.0, 5.255, 0.0], [0.0, 0.0, 40.32]], "symbols": "Se Pd Pd Pd Pd Se Pd Pd Pd Pd Se Pd Pd Pd Pd Se Pd Pd Pd Pd Se Pd Pd Pd Pd Ti Al Al Al Ti Al Al Al Ti Al Al Al Ti Al Al Al Ti Al Al Al Ti Al Al Al", "substrate_atoms": 25, "positions_from_the_learned_potential_A": [[2.63, 2.63, 7.06], [3.78, 0.74, 8.08], [1.49, 4.53, 8.08], [1.2, 1.9, 8.92], [4.06, 3.37, 8.92], [5.25, 0.0, 9.92], [1.96, 4.01, 10.8], [3.3, 1.25, 10.8], [4.58, 3.84, 11.85], [0.68, 1.41, 11.85], [2.63, 2.63, 12.73], [3.85, 0.67, 13.61], [1.41, 4.58, 13.61], [1.22, 1.95, 14.69], [4.04, 3.3, 14.69], [0.0, 0.0, 15.53], [1.95, 4.05, 16.42], [3.31, 1.2, 16.42], [4.61, 3.9, 17.5], [0.63, 1.3, 17.57], [2.59, 2.6, 18.25], [3.99, 0.74, 19.64], [1.45, 4.52, 19.58], [1.23, 1.84, 20.3], [4.09, 3.4, 20.11], [2.07, 2.08, 33.14], [2.35, 4.71, 33.26], [4.79, 0.79, 33.23], [4.77, 3.36, 33.23], [0.66, 4.71, 31.01], [0.61, 2.08, 30.92], [3.28, 3.39, 30.96], [3.28, 0.78, 30.96], [4.4, 2.08, 28.69], [4.41, 4.7, 28.69], [1.78, 0.76, 28.69], [1.78, 3.4, 28.69], [2.91, 4.71, 26.42], [2.91, 2.08, 26.41], [0.28, 3.39, 26.42], [0.28, 0.78, 26.42], [1.4, 2.06, 24.13], [1.45, 4.7, 24.17], [4.04, 0.76, 24.17], [4.02, 3.42, 24.19], [0.03, 4.79, 21.91], [4.86, 2.12, 22.05], [2.4, 3.34, 21.92], [2.66, 0.6, 21.82]], "relaxed_positions_A": [[2.63, 2.63, 7.06], [3.78, 0.74, 8.08], [1.49, 4.53, 8.08], [1.2, 1.9, 8.92], [4.06, 3.37, 8.92], [5.25, 0.0, 9.92], [1.96, 4.01, 10.8], [3.3, 1.25, 10.8], [4.58, 3.84, 11.85], [0.68, 1.41, 11.85], [2.63, 2.63, 12.73], [3.85, 0.67, 13.61], [1.41, 4.58, 13.61], [1.22, 1.95, 14.69], [4.04, 3.3, 14.69], [-0.01, 0.01, 15.53], [1.95, 4.06, 16.38], [3.31, 1.2, 16.44], [4.64, 3.92, 17.53], [0.64, 1.32, 17.58], [2.59, 2.67, 18.21], [4.03, 0.67, 19.67], [1.45, 4.56, 19.61], [1.24, 1.88, 20.31], [4.0, 3.33, 20.18], [2.07, 2.09, 33.2], [2.34, 4.72, 33.31], [4.78, 0.81, 33.28], [4.77, 3.37, 33.28], [0.66, 4.72, 31.07], [0.6, 2.09, 30.97], [3.27, 3.4, 31.01], [3.27, 0.79, 31.01], [4.4, 2.09, 28.75], [4.4, 4.71, 28.74], [1.77, 0.77, 28.74], [1.77, 3.41, 28.75], [2.9, 4.72, 26.47], [2.9, 2.09, 26.47], [0.28, 3.4, 26.47], [0.28, 0.79, 26.47], [1.39, 2.06, 24.19], [1.43, 4.7, 24.2], [4.03, 0.76, 24.19], [4.03, 3.42, 24.24], [0.04, 4.79, 21.9], [4.88, 2.12, 22.08], [2.39, 3.34, 22.0], [2.66, 0.61, 21.81]], "largest_force_eV_per_A": 0.022}, "run_times": ["structure search with the learned potential PET-MAD and D3 (49 atoms): 121 s on 16 vCPUs (Intel Xeon).", "r²SCAN+rVV10 relaxation of a slab in our DFT code, 7 runs (24 to 49 atoms): 23 to 226 s each on 16 vCPUs (AMD EPYC, Intel Xeon).", "r²SCAN+rVV10 single point of a slab in our DFT code, 7 runs (24 to 49 atoms): 19 to 125 s each on 16 vCPUs (AMD EPYC, Intel Xeon)."]}